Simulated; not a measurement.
{"subject": "Diffusion of Mg along the Σ17 (530)[001] symmetric tilt boundary of Mo (bcc)", "series": ["Solutes and the host's own atoms diffusing along the Σ17 (530)[001] symmetric tilt boundary of Mo (bcc), in which the moving element changes", "Diffusion of Mg along grain boundaries of Mo (bcc), in which the boundary changes", "Diffusion of Mg along the Σ17 (530)[001] symmetric tilt boundary of metals, in which the host changes"], "method": "Plane-wave PAW r²SCAN, at a cutoff of 450 eV, with no spin–orbit coupling, zero-point energy, tunnelling or entropy. The periodic cell has 144 sites and one defect, 9.5 Å from its images. Its size is fixed, as are the atoms at its second boundary, 13.2 Å away. The perfect crystal's cell has 128 sites, and meshes that are about as dense. A learned potential proposed the defect's forms and the hops between them, some of several atoms at once, within about 4.5 Å of the boundary. An optimiser of ours then relaxed on r²SCAN's forces the forms that might be lowest, and the forms and saddles of the lowest routes, aiming at 0.03 eV/Å, on 4 k-points and with a Gaussian smearing of 0.25 eV. Those runs had no spin. It passed by those of the host's hops that the potential, corrected by the case's DFT results, put about 0.3 eV or more under their route's top. Hops in which atoms pass from site to site in a ring round the cell were left out. Each relaxed hop was traced from end to end, in steps that move no atom by more than about 1 Å, so a short one may have no points but its ends and its top. No frequencies were calculated. Each energy is a single point on 25 k-points, with a search for lower electronic states, extrapolated from a smearing of 0.15 eV. There the program solves a few k-points and interpolates to the rest, and the search's trials take a coarser mesh. The other methods are such single points on r²SCAN's deciding structures, on 25 k-points, scaled to their own volume of Mo: PBEsol (300 eV, lengths × 0.9932) and RPBE (300 eV, lengths × 1.008). Lengths, charges and moments are r²SCAN's. A route is a chain of hops that carries Mg on without end, at least partly along the named direction, and its migration barrier is its highest point over that defect's lowest form. A guest and its vacancy or extra atom travel together, within about half the cell's width, so routes on which they part are left out. Each activation energy counts from the lowest state in its own cell, so where the boundary binds the mover it can have a higher one than the crystal and still carry more. An activation energy adds the cost of forming that defect from the lowest state of Mg in the same cell, with the host's atoms taken from or given to the perfect crystal.", "known_errors": "In random cases without a gap, a second search, twice as hard and on another potential, changed the easiest direction's value by 0.03 eV on average (2% of the mean value), and by over 0.1 eV in 4 of 32, and the other direction's by 0.02 eV on average (1% of the mean value), and by over 0.1 eV in 3 of 32. In tests, mostly of metals' grain boundaries, a new search in a cell of about twice the area changed the easiest direction's value by 0.15 eV on average (8% of the mean value), and by over 0.1 eV in 7 of 12, and the other direction's by 0.13 eV on average (6% of the mean value), and by over 0.1 eV in 3 of 11. One ordered boundary or interface at 0 K isn't a real one, which is more disordered and has many routes.", "lab_check": "This sort missed its lab check, of activation energies in metals. Differences between guests in one metal were off by 0.41 eV, or 148% of their measured size. Differences between metals' self-diffusion were off by 0.50 eV, or 54% of their measured size. Most guests' measurements are of the triple product, which includes segregation, and were compared with the route's top over the guest in the perfect crystal. The median of three of our higher-energy boundaries stood for a polycrystal. Each was taken in its easiest direction, though a real polycrystal needs the harder ones too.", "clean_boundary": {"method": "r²SCAN", "crystal": "bcc", "sigma": 17, "disorientation_deg": 28.07, "energy_J_m2": 2.053, "excess_volume_A": 0.22, "work_of_separation_J_m2": 4.55, "roomiest_hole_radius_A": 2.0, "roomiest_hole_radius_in_the_bulk_A": 1.76, "repeat_in_coincidence_cells": 1, "found_by": "A search of 2,924 trials on interatomic potentials, ranked by the learned PET-MAD, varied the grains' slide, the boundary's number of atoms and its repeat, at the crystal's composition. r²SCAN relaxed the lowest candidates, and this is the lowest of those that ended soundly, or the simplest that ties with it."}, "doubts": ["Some of these results are doubtful; see the notes after them."], "in_the_perfect_crystal": [{"defect": "Mg on a site", "searched": {"PET-MAD": {"starts": 5, "forms": 1}, "r²SCAN": {"forms": 1}}, "forms": [{"form": "A", "Mg": {"neighbours_A": {"Mo": [2.78, 2.78, 2.78, 2.78, 2.78, 2.78, 2.78, 2.78, 3.12, 3.12, 3.12, 3.12, 3.12, 3.12]}, "next_atom_beyond_those_A": 4.46, "Voronoi_volume_A3": 16.1, "from_the_nearest_Mo_site_A": 0.0, "Bader_charge_e": 1.56}, "over_the_lowest_form_eV": {"r²SCAN": 0.0}}], "lowest_form_over_the_lowest_state_of_Mg_here_eV": {"r²SCAN": 0.0, "PBEsol": 0.0, "RPBE": 0.0}}, {"defect": "Mg in place of Mo, with one Mo vacancy", "searched": {"PET-MAD": {"starts": 25, "forms": 6, "paths": 12}, "r²SCAN": {"forms": 2, "paths": 2}}, "forms": [{"form": "A", "Mg": {"neighbours_A": {"Mo": [2.75, 2.75, 2.75, 2.82, 2.82, 2.82, 2.93, 3.03, 3.03, 3.03, 3.22, 3.22, 3.22]}, "next_atom_beyond_those_A": 4.27, "Voronoi_volume_A3": 18.2, "from_the_nearest_Mo_site_A": 0.19, "Bader_charge_e": 1.55}, "emptiest_Mo_site_before_it_was_emptied": {"neighbours_A": {"Mo": [2.73, 2.73, 2.73, 2.73, 2.73, 2.73, 2.73, 2.73, 3.15, 3.15, 3.15, 3.15, 3.15, 3.15]}, "next_atom_beyond_those_A": 4.46, "Voronoi_volume_A3": 15.6}, "nearest_atom_to_that_site_now_A": 2.54, "Mg_to_that_A": 2.54, "over_the_lowest_form_eV": {"r²SCAN": 0.0}}, {"form": "B", "Mg": {"neighbours_A": {"Mo": [2.78, 2.78, 2.78, 2.78, 2.78, 2.78, 2.78, 2.78, 3.11, 3.11, 3.11, 3.12, 3.13, 3.13]}, "next_atom_beyond_those_A": 4.45, "Voronoi_volume_A3": 16.2, "from_the_nearest_Mo_site_A": 0.01, "Bader_charge_e": 1.56}, "emptiest_Mo_site_before_it_was_emptied": {"neighbours_A": {"Mo": [2.73, 2.73, 2.73, 2.73, 2.73, 2.73, 2.73, 2.73, 3.15, 3.15, 3.15, 3.15, 3.15, 3.15]}, "next_atom_beyond_those_A": 4.46, "Voronoi_volume_A3": 15.6}, "nearest_atom_to_that_site_now_A": 2.68, "Mg_to_that_A": 4.45, "over_the_lowest_form_eV": {"r²SCAN": 0.2}}], "lowest_form_over_the_lowest_state_of_Mg_here_eV": {"r²SCAN": 2.92, "PBEsol": 2.84, "RPBE": 2.62}, "main_hops": [{"hop": 1, "between_forms": ["A", "A"], "atoms_that_move_A": [["Mg", 2.35]], "Mg_at_the_top": {"neighbours_A": {"Mo": [2.71, 2.71, 2.71, 2.71, 2.71, 2.71]}, "next_atom_beyond_those_A": 3.38, "Voronoi_volume_A3": 19.9, "Bader_charge_e": 1.54}, "top_over_its_two_ends_eV": {"r²SCAN": [0.64, 0.64]}, "top_over_the_lowest_form_eV": {"r²SCAN": 0.64}}, {"hop": 2, "between_forms": ["A", "B"], "atoms_that_move_A": [["Mo", 2.66]], "Mo_at_the_top": {"neighbours_A": {"Mo": [2.65, 2.66, 2.66, 2.69, 2.69, 2.7]}, "next_atom_beyond_those_A": 3.14, "Voronoi_volume_A3": 19.2, "Bader_charge_e": 0.04}, "top_over_its_two_ends_eV": {"r²SCAN": [1.4, 1.2]}, "top_over_the_lowest_form_eV": {"r²SCAN": 1.4}}], "lowest_route_in_any_direction": {"hops_in_a_repeat": 7, "repeat_A": 2.74, "highest_hop": 2, "migration_barrier_eV": {"r²SCAN": 1.4, "PBEsol": 1.31, "RPBE": 1.24}}}, {"defect": "Mg as an interstitial, or on a site beside an interstitial Mo atom", "not_calculated": "The learned potential put this defect's forms, and any routes that it found, over 1 eV above another's."}], "at_the_boundary": [{"defect": "Mg on a site", "searched": {"PET-MAD": {"starts": 24, "forms": 8}, "r²SCAN": {"forms": 3}}, "forms": [{"form": "A", "Mg": {"height_A": 2.9, "neighbours_A": {"Mo": [2.73, 2.78, 2.79, 2.83, 2.87, 2.92, 2.94, 2.96, 2.96, 3.11, 3.14, 3.14, 3.25, 3.26]}, "next_atom_beyond_those_A": 4.16, "Voronoi_volume_A3": 17.3, "from_the_nearest_Mo_site_A": 0.15, "Bader_charge_e": 1.56}, "over_the_lowest_form_eV": {"r²SCAN": 0.0}}, {"form": "B", "Mg": {"height_A": 1.77, "neighbours_A": {"Mo": [2.73, 2.76, 2.78, 2.89, 2.9, 2.91, 2.92, 2.99, 3.1, 3.12, 3.15, 3.22, 3.32, 3.32]}, "next_atom_beyond_those_A": 3.91, "Voronoi_volume_A3": 17.8, "from_the_nearest_Mo_site_A": 0.19, "Bader_charge_e": 1.55}, "over_the_lowest_form_eV": {"r²SCAN": 0.0}}, {"form": "C", "Mg": {"height_A": 0.6, "neighbours_A": {"Mo": [2.75, 2.8, 2.82, 2.84, 2.88, 2.91, 3.07, 3.08, 3.12, 3.15, 3.24, 3.27, 3.35, 3.46]}, "next_atom_beyond_those_A": 3.57, "Voronoi_volume_A3": 18.4, "from_the_nearest_Mo_site_A": 0.1, "Bader_charge_e": 1.56}, "over_the_lowest_form_eV": {"r²SCAN": 0.06}}], "lowest_form_over_the_lowest_state_of_Mg_here_eV": {"r²SCAN": 0.0, "PBEsol": 0.0, "RPBE": 0.0}}, {"defect": "Mg in place of Mo, with one Mo vacancy", "searched": {"PET-MAD": {"starts": 284, "forms": 253, "paths": 690}, "r²SCAN": {"forms": 20, "paths": 8, "further_tops_looked_at": 15}}, "forms": [{"form": "A", "Mg": {"height_A": 0.51, "neighbours_A": {"Mo": [2.81, 2.85, 2.85, 2.88, 2.89, 2.9]}, "next_atom_beyond_those_A": 3.2, "Voronoi_volume_A3": 20.5, "from_the_nearest_Mo_site_A": 1.21, "Bader_charge_e": 1.55}, "emptiest_Mo_site_before_it_was_emptied": {"height_A": 1.61, "neighbours_A": {"Mo": [2.45, 2.57, 2.65, 2.68, 2.7, 2.71, 2.9, 3.04, 3.06]}, "next_atom_beyond_those_A": 3.15, "Voronoi_volume_A3": 15.4}, "nearest_atom_to_that_site_now_A": 1.24, "Mg_to_that_A": 1.24, "over_the_lowest_form_eV": {"r²SCAN": 0.0}}, {"form": "B", "Mg": {"height_A": 0.62, "neighbours_A": {"Mo": [2.81, 2.84, 2.88, 2.9, 2.94, 2.95, 3.03, 3.04, 3.14, 3.17, 3.29, 3.43]}, "next_atom_beyond_those_A": 3.55, "Voronoi_volume_A3": 20.0, "from_the_nearest_Mo_site_A": 0.36, "Bader_charge_e": 1.54}, "emptiest_Mo_site_before_it_was_emptied": {"height_A": 0.52, "neighbours_A": {"Mo": [2.45, 2.52, 2.68, 2.74, 2.75, 2.79, 2.9, 2.99, 3.07, 3.15, 3.15, 3.2]}, "next_atom_beyond_those_A": 3.53, "Voronoi_volume_A3": 15.9}, "nearest_atom_to_that_site_now_A": 2.06, "Mg_to_that_A": 2.41, "over_the_lowest_form_eV": {"r²SCAN": 0.14}}, {"form": "C", "Mg": {"height_A": 0.57, "neighbours_A": {"Mo": [2.5, 2.52, 2.74, 2.78, 2.81, 2.83, 2.94, 2.97, 2.99, 3.06, 3.07]}, "next_atom_beyond_those_A": 3.8, "Voronoi_volume_A3": 16.5, "from_the_nearest_Mo_site_A": 0.15, "Bader_charge_e": 1.5}, "emptiest_Mo_site_before_it_was_emptied": {"height_A": 0.52, "neighbours_A": {"Mo": [2.45, 2.52, 2.68, 2.74, 2.75, 2.79, 2.9, 2.99, 3.07, 3.15, 3.15, 3.2]}, "next_atom_beyond_those_A": 3.53, "Voronoi_volume_A3": 15.9}, "nearest_atom_to_that_site_now_A": 2.11, "Mg_to_that_A": 3.09, "over_the_lowest_form_eV": {"r²SCAN": 0.59}}], "lowest_form_over_the_lowest_state_of_Mg_here_eV": {"r²SCAN": 1.06, "PBEsol": 1.02, "RPBE": 0.92}, "main_hops": [{"hop": 1, "between_forms": ["one that isn't listed", "one that isn't listed"], "atoms_that_move_A": [["Mg", 2.49]], "Mg_at_the_top": {"height_A": 0.31, "neighbours_A": {"Mo": [2.58, 2.63, 2.72, 2.74]}, "next_atom_beyond_those_A": 3.02, "Voronoi_volume_A3": 21.0, "Bader_charge_e": 1.51}, "top_over_the_lowest_form_eV": {"r²SCAN": 1.77}}, {"hop": 2, "between_forms": ["one that isn't listed", "one that isn't listed"], "atoms_that_move_A": [["Mo", 2.55]], "Mo_at_the_top": {"height_A": 0.54, "neighbours_A": {"Mo": [2.52, 2.56, 2.62, 2.84, 2.86, 2.88, 2.92, 3.12]}, "next_atom_beyond_those_A": 3.17, "Voronoi_volume_A3": 19.3, "Bader_charge_e": -0.02}, "top_over_the_lowest_form_eV": {"r²SCAN": 1.83}}, {"hop": 3, "between_forms": ["B", "C"], "atoms_that_move_A": [["Mo", 2.84], ["Mg", 2.27]], "Mg_at_the_top": {"height_A": 0.55, "neighbours_A": {"Mo": [2.54, 2.57, 2.72, 2.77, 2.91, 2.92, 2.93, 3.01, 3.11, 3.14, 3.21]}, "next_atom_beyond_those_A": 4.02, "Voronoi_volume_A3": 18.2, "Bader_charge_e": 1.5}, "top_over_its_two_ends_eV": {"r²SCAN": [1.77, 1.32]}, "top_over_the_lowest_form_eV": {"r²SCAN": 1.91}}], "lowest_route_along_[001]": {"hops_in_a_repeat": 18, "repeat_A": {"[001]": 1.58, "[3-50]": 9.19}, "highest_hop": 3, "migration_barrier_eV": {"r²SCAN": 1.91, "PBEsol": 2.01, "RPBE": 1.87}}, "lowest_route_along_[3-50]": {"hops_in_a_repeat": 18, "repeat_A": {"[001]": 1.58, "[3-50]": 9.19}, "highest_hop": 3, "migration_barrier_eV": {"r²SCAN": 1.91, "PBEsol": 2.01, "RPBE": 1.87}}}, {"defect": "Mg as an interstitial, or on a site beside an interstitial Mo atom", "searched": {"PET-MAD": {"starts": 202, "forms": 40, "paths": 621}, "r²SCAN": {"forms": 10, "paths": 6, "further_tops_looked_at": 9}}, "forms": [{"form": "A", "Mg": {"height_A": 0.56, "neighbours_A": {"Mo": [2.67, 2.73, 2.74, 2.79, 2.84, 2.84, 2.9, 3.04, 3.21, 3.28, 3.31, 3.35]}, "next_atom_beyond_those_A": 3.38, "Voronoi_volume_A3": 17.9, "from_the_nearest_Mo_site_A": 0.17, "Bader_charge_e": 1.55}, "Mo_atom_farthest_off_a_site": {"height_A": 0.4, "neighbours_A": {"Mo": [2.31, 2.39, 2.61, 2.67, 2.73, 2.75, 2.85, 2.88, 2.99], "Mg": [2.67]}, "next_atom_beyond_those_A": 3.62, "Voronoi_volume_A3": 14.2, "from_the_nearest_Mo_site_A": 1.35}, "Mg_to_that_A": 2.67, "host_atoms_well_off_their_sites": 2, "over_the_lowest_form_eV": {"r²SCAN": 0.0}}, {"form": "B", "Mg": {"height_A": 1.82, "neighbours_A": {"Mo": [2.72, 2.77, 2.78, 2.81, 2.86, 2.93, 2.93, 3.04, 3.06, 3.14, 3.28, 3.28, 3.32, 3.37, 3.4]}, "next_atom_beyond_those_A": 3.98, "Voronoi_volume_A3": 17.9, "from_the_nearest_Mo_site_A": 0.13, "Bader_charge_e": 1.56}, "Mo_atom_farthest_off_a_site": {"height_A": 0.18, "neighbours_A": {"Mo": [2.34, 2.41, 2.55, 2.63, 2.66, 2.75, 2.85], "Mg": [2.81]}, "next_atom_beyond_those_A": 3.04, "Voronoi_volume_A3": 14.5, "from_the_nearest_Mo_site_A": 1.37}, "Mg_to_that_A": 2.81, "host_atoms_well_off_their_sites": 2, "over_the_lowest_form_eV": {"r²SCAN": 0.05}}, {"form": "C", "Mg": {"height_A": 0.54, "neighbours_A": {"Mo": [2.51, 2.58, 2.67, 2.81, 2.87, 2.87, 2.9, 3.03, 3.09, 3.14]}, "next_atom_beyond_those_A": 3.33, "Voronoi_volume_A3": 17.0, "from_the_nearest_Mo_site_A": 0.12, "Bader_charge_e": 1.52}, "Mo_atom_farthest_off_a_site": {"height_A": 0.25, "neighbours_A": {"Mo": [2.32, 2.4, 2.63, 2.64, 2.7, 2.74, 2.83, 2.84, 3.0, 3.0]}, "next_atom_beyond_those_A": 3.39, "Voronoi_volume_A3": 14.6, "from_the_nearest_Mo_site_A": 1.33}, "Mg_to_that_A": 3.68, "host_atoms_well_off_their_sites": 2, "over_the_lowest_form_eV": {"r²SCAN": 0.08}}, {"form": "D", "Mg": {"height_A": 0.58, "neighbours_A": {"Mo": [2.55, 2.56, 2.71, 2.88, 2.89, 2.93, 2.97, 3.05, 3.06, 3.14]}, "next_atom_beyond_those_A": 3.21, "Voronoi_volume_A3": 17.3, "from_the_nearest_Mo_site_A": 0.06, "Bader_charge_e": 1.53}, "Mo_atom_farthest_off_a_site": {"height_A": 0.3, "neighbours_A": {"Mo": [2.33, 2.39]}, "next_atom_beyond_those_A": 2.63, "Voronoi_volume_A3": 14.4, "from_the_nearest_Mo_site_A": 1.38}, "Mg_to_that_A": 2.71, "host_atoms_well_off_their_sites": 2, "over_the_lowest_form_eV": {"r²SCAN": 0.1}}, {"form": "E", "Mg": {"height_A": 0.53, "neighbours_A": {"Mo": [2.6, 2.64, 2.79, 2.8, 2.8, 2.83, 2.87, 2.98, 3.0, 3.05, 3.15, 3.19, 3.2]}, "next_atom_beyond_those_A": 3.7, "Voronoi_volume_A3": 16.6, "from_the_nearest_Mo_site_A": 0.06, "Bader_charge_e": 1.54}, "Mo_atom_farthest_off_a_site": {"height_A": 0.23, "neighbours_A": {"Mo": [2.34, 2.4, 2.58, 2.63, 2.69, 2.75, 2.83], "Mg": [2.87]}, "next_atom_beyond_those_A": 2.98, "Voronoi_volume_A3": 14.6, "from_the_nearest_Mo_site_A": 1.35}, "Mg_to_that_A": 2.87, "host_atoms_well_off_their_sites": 2, "over_the_lowest_form_eV": {"r²SCAN": 0.24}}, {"form": "F", "Mg": {"height_A": 0.56, "neighbours_A": {"Mo": [2.52, 2.54, 2.72, 2.75, 2.8, 2.85, 2.86, 2.95, 3.1, 3.15]}, "next_atom_beyond_those_A": 3.23, "Voronoi_volume_A3": 16.5, "from_the_nearest_Mo_site_A": 0.15, "Bader_charge_e": 1.52}, "Mo_atom_farthest_off_a_site": {"height_A": 0.25, "neighbours_A": {"Mo": [2.32, 2.4, 2.58, 2.67, 2.69, 2.76, 2.82, 2.85, 2.99, 3.0]}, "next_atom_beyond_those_A": 3.37, "Voronoi_volume_A3": 14.5, "from_the_nearest_Mo_site_A": 1.36}, "Mg_to_that_A": 4.57, "host_atoms_well_off_their_sites": 2, "over_the_lowest_form_eV": {"r²SCAN": 0.31}}, {"form": "G", "Mg": {"height_A": 0.27, "neighbours_A": {"Mo": [2.37, 2.42, 2.64, 2.67, 2.73, 2.75, 2.77, 2.78, 2.91, 3.04]}, "next_atom_beyond_those_A": 3.43, "Voronoi_volume_A3": 14.7, "from_the_nearest_Mo_site_A": 1.38, "Bader_charge_e": 1.5}, "host_atoms_well_off_their_sites": 1, "over_the_lowest_form_eV": {"r²SCAN": 0.36}}, {"form": "H", "Mg": {"height_A": 1.28, "neighbours_A": {"Mo": [2.37, 2.46, 2.64, 2.68, 2.7, 2.79, 2.83, 2.9, 2.91]}, "next_atom_beyond_those_A": 3.13, "Voronoi_volume_A3": 15.2, "from_the_nearest_Mo_site_A": 1.03, "Bader_charge_e": 1.5}, "Mo_atom_farthest_off_a_site": {"height_A": 0.27, "neighbours_A": {"Mo": [2.36, 2.54, 2.64, 2.72, 2.73, 2.85, 2.9, 2.93, 3.03], "Mg": [2.37]}, "next_atom_beyond_those_A": 3.4, "Voronoi_volume_A3": 14.5, "from_the_nearest_Mo_site_A": 1.35}, "Mg_to_that_A": 2.37, "host_atoms_well_off_their_sites": 1, "over_the_lowest_form_eV": {"r²SCAN": 0.36}}], "lowest_form_over_the_lowest_state_of_Mg_here_eV": {"r²SCAN": 1.6, "PBEsol": 1.62, "RPBE": 1.48}, "main_hops": [{"hop": 1, "between_forms": ["A", "H"], "atoms_that_move_A": [["Mo", 2.8], ["Mo", 2.13], ["Mg", 1.19]], "Mg_at_the_top": {"height_A": 1.23, "neighbours_A": {"Mo": [2.58, 2.63, 2.64, 2.7, 2.74, 2.79, 2.82, 2.88, 2.96, 3.01, 3.14, 3.15, 3.2]}, "next_atom_beyond_those_A": 3.84, "Voronoi_volume_A3": 15.5, "Bader_charge_e": 1.54}, "top_over_its_two_ends_eV": {"r²SCAN": [1.34, 0.98]}, "top_over_the_lowest_form_eV": {"r²SCAN": 1.34}}, {"hop": 2, "between_forms": ["G", "C"], "atoms_that_move_A": [["Mo", 2.46], ["Mg", 2.41], ["Mo", 1.45], ["Mo", 0.91]], "Mg_at_the_top": {"height_A": 0.65, "neighbours_A": {"Mo": [2.49, 2.5, 2.53, 2.54, 2.65, 2.73, 2.76, 2.82, 3.11]}, "next_atom_beyond_those_A": 3.59, "Voronoi_volume_A3": 15.1, "Bader_charge_e": 1.48}, "top_over_its_two_ends_eV": {"r²SCAN": [1.18, 1.45]}, "top_over_the_lowest_form_eV": {"r²SCAN": 1.53}}, {"hop": 3, "between_forms": ["F", "E"], "atoms_that_move_A": [["Mo", 2.47], ["Mo", 2.41], ["Mo", 1.48], ["Mo", 0.89]], "Mo_at_the_top": {"height_A": 0.58, "neighbours_A": {"Mo": [2.43, 2.44, 2.52, 2.53, 2.65, 2.84, 2.85], "Mg": [2.82]}, "next_atom_beyond_those_A": 3.31, "Voronoi_volume_A3": 15.3, "Bader_charge_e": -0.34}, "top_over_its_two_ends_eV": {"r²SCAN": [1.36, 1.42]}, "top_over_the_lowest_form_eV": {"r²SCAN": 1.66}}], "lowest_route_along_[001]": {"hops_in_a_repeat": 3, "repeat_A": {"[001]": 3.15, "[3-50]": 0.0}, "highest_hop": 1, "migration_barrier_eV": {"r²SCAN": 1.34, "PBEsol": 1.32, "RPBE": 1.31}}, "lowest_route_along_[3-50]": {"hops_in_a_repeat": 12, "repeat_A": {"[001]": 1.58, "[3-50]": 9.19}, "highest_hop": 3, "migration_barrier_eV": {"r²SCAN": 1.66, "PBEsol": 1.66, "RPBE": 1.6}}}], "result": {"in the perfect crystal": {"carried_in_r²SCAN_by": "Mg in place of Mo, with one Mo vacancy", "activation_energy_eV": {"r²SCAN": 4.31, "PBEsol": 4.15, "RPBE": 3.86}}, "along [001]": {"carried_in_r²SCAN_by": "Mg as an interstitial, or on a site beside an interstitial Mo atom", "activation_energy_eV": {"r²SCAN": 2.94, "PBEsol": 2.94, "RPBE": 2.78}}, "along [3-50]": {"carried_in_r²SCAN_by": "Mg in place of Mo, with one Mo vacancy", "activation_energy_eV": {"r²SCAN": 2.97, "PBEsol": 3.03, "RPBE": 2.78}}, "segregation_energy_eV_negative_if_bound": {"r²SCAN": -0.36, "PBEsol": -0.31, "RPBE": -0.34}, "easiest_top_over_the_lowest_state_in_the_perfect_crystal_eV": {"r²SCAN": 2.59, "PBEsol": 2.63, "RPBE": 2.44}, "easiest_direction_less_the_perfect_crystal_eV": {"r²SCAN": -1.37, "PBEsol": -1.21, "RPBE": -1.08}, "agreement": "The methods agree on the sign. In r²SCAN, PBEsol and RPBE the activation energy is lower along the boundary. They span 0.29 eV, or 21% of the largest.", "with_the_segregation_energy_counted": {"about": "That difference plus the segregation energy is the change in the activation energy of the flux of Mg, while it's dilute and in equilibrium with the perfect crystal. A strongly bound one soon fills its sites, and then gains less.", "easiest_direction_less_the_perfect_crystal_eV": {"r²SCAN": -1.73, "PBEsol": -1.52, "RPBE": -1.42}, "agreement": "The methods agree on the sign. In r²SCAN, PBEsol and RPBE that flux has a lower activation energy along the boundary. They span 0.31 eV, or 18% of the largest."}, "log10_rates": {"about": "The common logarithm of (kT/h) exp(−E/kT), per second, with that activation energy as E. The prefactor is assumed, and entropies and correlation are left out, so it may be off by a few powers of ten.", "at_100_C": {"easiest direction": {"r²SCAN": -26.8, "PBEsol": -26.8, "RPBE": -24.7, "spread": 2.1}, "perfect crystal": {"r²SCAN": -45.3, "PBEsol": -43.2, "RPBE": -39.2, "spread": 6.1}}, "at_400_C": {"easiest direction": {"r²SCAN": -8.9, "PBEsol": -8.9, "RPBE": -7.7, "spread": 1.2}, "perfect crystal": {"r²SCAN": -19.1, "PBEsol": -17.9, "RPBE": -15.8, "spread": 3.3}}}}, "structures": {"of": "Mg as an interstitial, or on a site beside an interstitial Mo atom, at the boundary, relaxed in r²SCAN", "cell_A": [[9.4523, 0.0, 0.0], [4.7262, 9.186, 0.0], [0.0, 0.0, 26.3686]], "boundary_at_z_A": 13.18, "symbols": "Mo Mo Mo Mo Mo Mo Mo Mo Mo Mo Mo Mo Mo Mo Mo Mo Mo Mo Mo Mo Mo Mo Mo Mo Mo Mo Mo Mo Mo Mo Mo Mo Mo Mo Mo Mo Mo Mo Mo Mo Mo Mo Mo Mo Mo Mo Mo Mo Mo Mo Mo Mo Mo Mo Mo Mo Mo Mo Mo Mo Mo Mo Mo Mo Mo Mo Mo Mo Mo Mo Mo Mo Mo Mo Mo Mo Mo Mo Mo Mo Mo Mo Mo Mo Mo Mo Mo Mo Mo Mo Mo Mo Mo Mo Mo Mo Mo Mo Mo Mo Mo Mo Mo Mo Mo Mo Mo Mo Mo Mo Mo Mo Mo Mo Mo Mo Mo Mo Mo Mo Mo Mo Mo Mo Mo Mo Mo Mo Mo Mo Mo Mo Mo Mo Mo Mo Mo Mo Mo Mo Mo Mo Mo Mo Mg", "lowest_form_A": [[0.13, 4.9, 0.52], [1.66, 7.1, 0.65], [2.12, 0.15, 1.61], [0.5, 2.29, 1.95], [-0.29, 6.89, 24.42], [1.33, 4.75, 24.76], [2.45, 2.51, 25.72], [0.92, 0.31, 25.84], [3.28, 4.9, 0.52], [4.81, 7.1, 0.65], [5.27, 0.15, 1.61], [3.65, 2.29, 1.95], [2.86, 6.89, 24.42], [4.48, 4.75, 24.76], [5.6, 2.51, 25.72], [4.07, 0.31, 25.84], [6.44, 4.9, 0.52], [7.96, 7.1, 0.65], [8.42, 0.15, 1.61], [6.8, 2.29, 1.95], [6.01, 6.89, 24.42], [7.63, 4.75, 24.76], [8.75, 2.51, 25.72], [7.22, 0.31, 25.84], [1.88, 4.44, 2.56], [0.31, 6.64, 3.02], [-1.18, 8.76, 3.62], [1.97, 1.77, 4.15], [0.36, 3.92, 4.67], [1.92, 6.08, 5.19], [0.36, 8.23, 5.75], [0.36, 1.22, 6.27], [1.92, 3.37, 6.82], [0.33, 5.53, 7.35], [-1.23, 7.68, 7.9], [1.93, 0.67, 8.43], [0.31, 2.81, 8.96], [1.87, 4.98, 9.48], [0.39, 7.14, 10.06], [0.4, 0.15, 10.48], [1.8, 2.26, 11.24], [0.21, 4.33, 11.57], [0.71, 9.0, 12.64], [1.48, 4.36, 13.71], [-0.09, 2.08, 14.02], [-0.45, 9.09, 14.82], [1.19, 6.91, 15.18], [-0.24, 4.74, 15.83], [1.3, 2.58, 16.28], [2.79, 0.47, 16.89], [-0.32, 7.45, 17.46], [1.25, 5.28, 17.94], [-0.33, 3.12, 18.48], [1.23, 0.96, 19.02], [1.23, 7.99, 19.54], [-0.34, 5.82, 20.11], [1.22, 3.65, 20.62], [2.78, 1.5, 21.17], [-0.37, 8.52, 21.7], [1.24, 6.38, 22.22], [-0.34, 4.17, 22.75], [1.14, 2.05, 23.35], [1.12, 9.03, 23.81], [5.04, 4.44, 2.56], [3.46, 6.64, 3.01], [1.98, 8.76, 3.62], [5.12, 1.77, 4.15], [3.51, 3.92, 4.66], [5.08, 6.08, 5.19], [3.51, 8.23, 5.73], [3.51, 1.22, 6.28], [5.07, 3.37, 6.82], [3.48, 5.52, 7.32], [1.9, 7.7, 7.86], [5.06, 0.69, 8.44], [3.46, 2.81, 8.98], [5.03, 4.97, 9.45], [3.43, 7.17, 9.89], [3.57, 0.12, 10.56], [4.96, 2.31, 11.22], [3.29, 4.39, 11.58], [2.04, 6.7, 12.34], [3.82, 9.03, 12.6], [4.63, 4.28, 13.73], [3.07, 2.11, 13.9], [2.68, 9.05, 14.8], [4.29, 6.93, 15.25], [2.88, 4.74, 15.8], [4.44, 2.57, 16.28], [5.95, 0.46, 16.87], [2.8, 7.43, 17.41], [4.39, 5.28, 17.94], [2.82, 3.12, 18.47], [4.38, 0.97, 19.02], [4.37, 7.98, 19.55], [2.8, 5.82, 20.1], [4.37, 3.65, 20.62], [5.93, 1.49, 21.17], [2.78, 8.52, 21.7], [4.38, 6.37, 22.22], [2.81, 4.17, 22.75], [4.29, 2.05, 23.35], [4.27, 9.04, 23.8], [8.18, 4.44, 2.56], [6.62, 6.64, 3.02], [5.13, 8.75, 3.62], [8.27, 1.78, 4.15], [6.66, 3.92, 4.67], [8.23, 6.08, 5.19], [6.67, 8.23, 5.75], [6.66, 1.22, 6.27], [8.22, 3.38, 6.83], [6.64, 5.53, 7.35], [5.09, 7.69, 7.86], [8.22, 0.69, 8.4], [6.62, 2.83, 8.96], [8.18, 5.0, 9.51], [6.67, 7.14, 10.07], [6.7, 0.17, 10.52], [8.1, 2.28, 11.18], [6.48, 4.42, 11.56], [4.74, 6.68, 11.86], [6.88, 8.91, 12.65], [7.84, 4.2, 13.72], [6.22, 2.13, 13.9], [5.84, 9.09, 14.86], [7.64, 6.92, 15.46], [6.05, 4.7, 15.89], [7.59, 2.56, 16.3], [9.09, 0.44, 16.88], [5.94, 7.44, 17.44], [7.55, 5.26, 17.98], [5.97, 3.11, 18.49], [7.53, 0.96, 19.02], [7.53, 7.99, 19.55], [5.95, 5.82, 20.1], [7.52, 3.65, 20.63], [9.08, 1.5, 21.17], [5.93, 8.52, 21.7], [7.54, 6.37, 22.22], [5.96, 4.17, 22.75], [7.44, 2.05, 23.36], [7.42, 9.03, 23.8], [-3.21, 6.41, 13.58], [-0.74, 6.67, 12.63]], "top_of_the_easiest_route_A": [[0.13, 4.9, 0.52], [1.66, 7.1, 0.65], [2.12, 0.15, 1.61], [0.5, 2.29, 1.95], [-0.29, 6.89, 24.42], [1.33, 4.75, 24.76], [2.45, 2.51, 25.72], [0.92, 0.31, 25.84], [3.28, 4.9, 0.52], [4.81, 7.1, 0.65], [5.27, 0.15, 1.61], [3.65, 2.29, 1.95], [2.86, 6.89, 24.42], [4.48, 4.75, 24.76], [5.6, 2.51, 25.72], [4.07, 0.31, 25.84], [6.44, 4.9, 0.52], [7.96, 7.1, 0.65], [8.42, 0.15, 1.61], [6.8, 2.29, 1.95], [6.01, 6.89, 24.42], [7.63, 4.75, 24.76], [8.75, 2.51, 25.72], [7.22, 0.31, 25.84], [1.87, 4.47, 2.56], [0.3, 6.67, 3.02], [-1.18, 8.8, 3.64], [1.96, 1.82, 4.15], [0.34, 3.98, 4.67], [1.9, 6.15, 5.2], [0.34, 8.31, 5.76], [0.33, 1.3, 6.29], [1.89, 3.47, 6.83], [0.31, 5.62, 7.34], [-1.27, 7.8, 7.88], [1.88, 0.81, 8.44], [0.28, 2.95, 8.98], [1.85, 5.11, 9.51], [0.35, 7.29, 9.97], [0.31, 0.32, 10.56], [1.78, 2.46, 11.21], [0.21, 4.56, 11.62], [0.43, 8.95, 12.66], [1.58, 4.36, 13.74], [-0.0, 2.03, 13.68], [-0.55, 9.1, 14.91], [1.53, 6.81, 15.35], [-0.1, 4.47, 15.88], [1.38, 2.41, 16.25], [2.78, 0.29, 16.95], [-0.3, 7.31, 17.37], [1.32, 5.16, 17.96], [-0.28, 3.0, 18.49], [1.26, 0.85, 19.01], [1.25, 7.88, 19.54], [-0.32, 5.74, 20.08], [1.25, 3.57, 20.62], [2.81, 1.42, 21.17], [-0.35, 8.45, 21.69], [1.25, 6.32, 22.21], [-0.33, 4.13, 22.75], [1.16, 2.01, 23.35], [1.14, 9.01, 23.8], [5.02, 4.47, 2.56], [3.45, 6.67, 3.01], [1.97, 8.8, 3.64], [5.11, 1.82, 4.15], [3.49, 3.98, 4.67], [5.06, 6.14, 5.2], [3.48, 8.31, 5.74], [3.48, 1.3, 6.29], [5.04, 3.46, 6.82], [3.46, 5.62, 7.35], [1.88, 7.8, 7.9], [5.03, 0.8, 8.44], [3.43, 2.95, 9.01], [4.99, 5.1, 9.47], [3.43, 7.28, 10.02], [3.47, 0.26, 10.58], [4.93, 2.44, 11.18], [3.32, 4.63, 11.64], [1.86, 6.79, 12.28], [3.58, 8.94, 12.62], [4.74, 4.21, 13.72], [3.16, 2.03, 13.49], [2.65, 9.13, 14.85], [4.03, 6.74, 14.84], [2.99, 4.47, 15.86], [4.51, 2.38, 16.26], [5.96, 0.32, 16.94], [2.88, 7.32, 17.46], [4.46, 5.16, 17.91], [2.86, 2.99, 18.49], [4.42, 0.86, 19.03], [4.42, 7.88, 19.53], [2.84, 5.73, 20.1], [4.4, 3.58, 20.61], [5.96, 1.43, 21.17], [2.81, 8.46, 21.7], [4.4, 6.32, 22.2], [2.82, 4.12, 22.75], [4.31, 2.02, 23.35], [4.28, 9.0, 23.8], [8.17, 4.47, 2.56], [6.6, 6.67, 3.02], [5.12, 8.8, 3.63], [8.26, 1.83, 4.15], [6.64, 3.98, 4.67], [8.21, 6.14, 5.2], [6.64, 8.31, 5.76], [6.63, 1.3, 6.29], [8.19, 3.46, 6.83], [6.61, 5.62, 7.33], [5.03, 7.81, 7.88], [8.17, 0.79, 8.44], [6.58, 2.94, 8.98], [8.14, 5.12, 9.5], [6.54, 7.3, 9.93], [6.61, 0.3, 10.6], [8.09, 2.42, 11.18], [6.46, 4.56, 11.6], [4.99, 6.78, 12.06], [6.7, 9.0, 12.63], [7.88, 4.17, 13.71], [6.3, 2.04, 13.61], [5.78, 9.07, 14.86], [8.81, 6.57, 14.44], [6.11, 4.53, 15.85], [7.66, 2.44, 16.29], [9.09, 0.31, 16.9], [5.99, 7.27, 17.26], [7.62, 5.18, 17.9], [6.02, 3.0, 18.48], [7.57, 0.86, 19.03], [7.56, 7.87, 19.53], [5.99, 5.74, 20.06], [7.55, 3.58, 20.61], [9.11, 1.43, 21.17], [5.96, 8.46, 21.68], [7.55, 6.32, 22.21], [5.97, 4.13, 22.74], [7.46, 2.02, 23.35], [7.44, 9.0, 23.8], [-3.04, 6.54, 14.18], [-1.31, 6.76, 11.96]]}, "notes_on_the_results": {"doubts": ["For Mg as an interstitial, or on a site beside an interstitial Mo atom, at the boundary: its highest hop along [3-50] moves 4 atoms at once, by 7.2 Å in all, in a cell only 9.5 Å wide, so its barrier may depend on that width."]}, "run_times": ["search for forms and paths on the learned potential PET-MAD, 21 runs (127 to 145 atoms): 1 to 3,639 s each on 8 vCPUs (AMD EPYC, AMD EPYC 9755, Intel Xeon).", "search for forms and paths on the learned potential PET-MAD, 2 runs (143 to 145 atoms): 3,398 to 3,879 s each on 16 vCPUs (AMD EPYC 9755).", "force constants on the learned potential PET-MAD, from which DFT's optimiser starts, 16 runs (143 to 145 atoms): 45 to 275 s each on 8 vCPUs (AMD EPYC 9755).", "r²SCAN relaxations of forms, paths and saddles in the DFT code, 21 runs (143 to 145 atoms): 14 to 173 s each on one H100.", "r²SCAN single point, with a search for lower electronic states, in the DFT code, 25 runs (127 to 145 atoms): 32 to 60 s each on one H100.", "PBEsol stresses of the perfect crystal, for its lattice, in the DFT code (1 atoms): 5 s on 16 vCPUs (AMD EPYC).", "PBEsol single point, with a search for lower electronic states, in the DFT code, 11 runs (127 to 145 atoms): 21 to 33 s each on one H100.", "RPBE stresses of the perfect crystal, for its lattice, in the DFT code (1 atoms): 4 s on 16 vCPUs (AMD EPYC).", "RPBE single point, with a search for lower electronic states, in the DFT code, 11 runs (127 to 145 atoms): 19 to 30 s each on one H100.", "r²SCAN single point, with a search for lower electronic states, in the DFT code (144 atoms): 51 s on one H200.", "PBEsol single point, with a search for lower electronic states, in the DFT code (144 atoms): 20 s on one H200.", "RPBE single point, with a search for lower electronic states, in the DFT code (144 atoms): 23 s on one H200.", "r²SCAN relaxations of forms, paths and saddles in the DFT code, 5 runs (127 to 128 atoms): 361 to 1,379 s each on 8 vCPUs (AMD EPYC 9755).", "r²SCAN single point, with a search for lower electronic states, in the DFT code (128 atoms): 265 s on 16 vCPUs (AMD EPYC).", "PBEsol single point, with a search for lower electronic states, in the DFT code (128 atoms): 143 s on 16 vCPUs (AMD EPYC).", "RPBE single point, with a search for lower electronic states, in the DFT code (128 atoms): 108 s on 16 vCPUs (AMD EPYC)."]}